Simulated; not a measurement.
{"formula": "Ca4Mg4Fe3H22", "space_group": "P-43m", "property": "refractive index and optical absorption", "method": {"name": "r²SCAN by independent particles, moved to HSE06's gap, without excitons, local fields, phonons or spin–orbit coupling", "program": "dft"}, "notes": ["The onsets share the error of HSE06's gap. In our tests on eight compounds of Cr, Fe, Co or Ni without moments, HSE06's gap was always wider than the measured one, by 0.5 to 2.3 eV, about as much as it lay above plain r²SCAN's.", "The remaining notes are on the crystal's structure and ground state.", "The gap in r²SCAN is typically 20 to 30% too narrow, by our tests."], "caution": "Some of these results are doubtful; see the notes after them.", "values": {"refractive_index_at_long_wavelengths": 1.97, "electronic_permittivity": 3.87, "refractive_index_at_589_nm": 2.01, "abbe_number": 32, "onset_of_direct_absorption_at_1_per_μm_eV": 4.17, "onset_above_band_gap_eV": 0.36, "onset_of_direct_absorption_at_10_per_μm_eV": 5.72, "direct_absorption_at_589_nm_per_μm": 0, "efficiency_of_an_ideal_solar_cell_0.5_μm_thick_by_direct_absorption_percent": 0.0}, "structure": {"cell": {"a": 6.635}, "sites": [["Ca", "4e", 0.2075, 0.2075, 0.2075], ["Mg", "4e", 0.711, 0.711, 0.711], ["Fe", "3c", 0, 0.5, 0.5], ["H", "4e", 0.8712, 0.8712, 0.8712], ["H", "6g", 0.2363, 0.5, 0.5], ["H", "12h", 0.263, 0.5, 0]], "relaxed_in": "r²SCAN", "starting_structure": "a calculated one from the Materials Project"}, "ground_state": {"method": "r²SCAN", "program": "dft", "energy_above_hull_meV_per_atom": 0, "magnetic_order": "none"}, "notes_on_the_results": {"notes": ["The shift to HSE06's gap, of 1.82 eV, is probably set by d or f levels. It would then be false for the other transitions, and this spectrum far from the real one.", "Every transition is moved up by 1.82 eV, which makes the least direct gap 3.82 eV, as in HSE06. That is also its band gap.", "The transition across r²SCAN's least direct gap, at Γ, is forbidden or nearly so: its Kane energy 2|p|²/m is under 0.01 eV. No transition at that point up to 3.0 eV higher has a mean Kane energy of 1 eV.", "Direct absorption that is under 1 per μm, but can still matter in a thick piece, begins at the least direct gap of 3.82 eV.", "Up to 11 eV, the mean ε₂, smoothed, has peaks of 0.56 at 4.9 eV, 7.1 at 7.6 eV, 7.0 at 8.6 eV and 5.7 at 10.1 eV.", "If this gap lies between the filled and the empty d levels of Fe, HSE06 may overstate it, since in pyrite it sets such levels over 1 eV farther apart than GW does (Zhang and Jiang, 2021, Front. Chem. 9, 747972). The onsets would then be too high, and the index too low."], "on_the_method": {"known_error": "In our test on pyrite, in which so large a shift was set by d levels, this method put the edge of absorption over 1 eV too high."}}, "run_times": {"this_property": ["HSE06 single point (33 atoms, 32 k-points): 16 s on 16 vCPUs (AMD EPYC).", "r²SCAN single point with independent-particle optics, 2 runs (33 atoms, 54 k-points): 29 s (1 k-point for the optics, 78 empty bands) and 3.5 min (110 empty bands) on 4 vCPUs (AMD EPYC).", "Together these used 20 vCPU-minutes."]}}